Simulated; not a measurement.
{"formula": "Sb(SeO3)F", "space_group": "P2_1/m", "property": "large polarons", "method": {"name": "r²SCAN+rVV10, by Fröhlich's model and Feynman's solution of it, from the band masses, the Born charges and the vibrations at Γ, with the response to a field in r²SCAN", "program": "dft", "known_error": "In our tests on six simple semiconductors and halides, the electrons' coupling lay within 20% of the value that follows from measurements in five (listed by Devreese, arXiv:cond-mat/0004497) and was half of it in CuCl (whose measured phonon we took from memory), and holes, edges of d or f bands and compounds of Pb, Bi or Po weren't tested."}, "notes": ["Spin–orbit coupling is left out. Where an edge is made of the levels of Sb or Se, other than s levels, it can change that carrier's mass severalfold, and the other values change with the mass.", "Masses are in electron masses, at the polar phonons' energy from each band edge, and α is the Fröhlich coupling. The model leaves out short-range forces, which can trap a carrier whatever its α.", "Here k is in the reciprocal vectors of the cell that is given.", "The remaining notes are on the crystal's structure and ground state.", "The gap in r²SCAN+rVV10 is typically 20 to 30% too narrow, by our tests."], "caution": "Some of these results are doubtful; see the notes after them.", "structure": {"cell": {"a": 4.439, "b": 6.844, "c": 6.535, "beta": 100.81}, "sites": [["Sb", "2e", 0.152, 0.25, 0.3465], ["Se", "2e", 0.8163, 0.25, 0.8412], ["O", "2e", 0.1451, 0.25, 0.0339], ["O", "4f", 0.0944, 0.5665, 0.3112], ["F", "2e", 0.7015, 0.25, 0.2707]], "relaxed_in": "r²SCAN+rVV10", "starting_structure": "a calculated one, made by putting other elements into a structure from the Materials Project or the Crystallography Open Database and relaxing it with the learned potential PET-OMat"}, "values": {"electron_frohlich_coupling": null, "electron_polaron_binding_meV": null, "electron_polaron_mass_m_e": null, "hole_frohlich_coupling": null, "hole_polaron_binding_meV": null, "hole_polaron_mass_m_e": null, "mean_longitudinal_polar_phonon_meV": null}, "ground_state": {"method": "r²SCAN+rVV10", "program": "dft", "energy_above_hull_meV_per_atom": 45, "magnetic_order": "none"}, "notes_on_the_results": {"notes": ["A vibration at Γ is imaginary, at 33i cm⁻¹, so the crystal would distort. That vibration's kinetic energy is 74% O and 14% F.", "ε∞ is 3.65. What follows is for the undistorted crystal, and leaves out any vibration that stays imaginary with the long wave's own field. By the others, 1/ε∞ − 1/ε₀, as a mean over directions, is 0.198. The longitudinal polar modes that screen most lie between 24 and 100 meV. One mean stands for them only roughly. Of all this, only ε∞ counts as a value.", "Electrons, at a point near k = (0, 0.38, 0.5): the conductivity mass is 0.66, and α uses ⟨√m⟩² = 0.79. Summed over the polar modes, α is 2.93, and with a mean phonon of 51 meV the length √(ħ/2mω) is 9.7 Å. The polaron is bound by 156 meV, and its mass is 1.5. With the band's anisotropy, the coupling is taken to add to the polaron's mass as α = 3.66 would in a round band. By direction and band, the masses run from about 0.36 to 2.6 or more, so one mass stands for them only roughly. None of these numbers for the electrons counts as a value, since the crystal would distort, and since in r²SCAN+rVV10 another valley at a point near k = (0.5, 0.32, −0.5), or a flat stretch of the band, lies within 0.05 eV of their edge, and the model leaves that out.", "Holes, at a point near k = (0.5, 0.4, −0.03): the conductivity mass is 1.3, and α uses ⟨√m⟩² = 1.7. Summed over the polar modes, α is 4.19, and with a mean phonon of 52 meV the length √(ħ/2mω) is 6.7 Å. The polaron is bound by 230 meV, and its mass is 6.7. With the band's anisotropy, the coupling is taken to add to the polaron's mass as α = 5.46 would in a round band. By direction and band, the masses run from about 0.75 to 4.3 or more, so one mass stands for them only roughly. None of these numbers for the holes counts as a value, since the crystal would distort."]}, "run_times": {"this_property": ["r²SCAN+rVV10 finite-difference Γ-point phonons with their ground state (12 atoms, 48 k-points): 51 s on 16 vCPUs (Intel Xeon).", "r²SCAN DFPT permittivity and Born charges with their ground state (12 atoms, 48 k-points, further k-points of its own for the field's response): 18 s on 16 vCPUs (AMD EPYC).", "r²SCAN+rVV10 single point with band energies, 2 runs (12 atoms, 48 k-points): 10 s (bands at 393 k-points) and 16 s (bands at 196 k-points) on 16 vCPUs (Intel Xeon).", "r²SCAN+rVV10 single point with band energies, 4 runs (12 atoms, 48 k-points): from 6 s (bands at 5 k-points) to 15 s (bands at 14 k-points) on 4 vCPUs (Intel Xeon), summing to 35 s.", "Together these used 28 vCPU-minutes."]}}